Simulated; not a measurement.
{"formula": "K3CuPd2F9", "space_group": "C2/m", "property": "refractive index and optical absorption", "method": {"name": "r²SCAN by independent particles, moved to HSE06's gap, without excitons, local fields, phonons or spin–orbit coupling", "program": "dft", "known_error": "We have no test on magnets, and in our tests on 54 other crystals with direct gaps over 1.2 eV, it missed the refractive index measured below the gap by 3% on average."}, "notes": ["The onsets share the error of HSE06's gap. In our tests on 44 magnetic insulators of 3d metals, HSE06 missed the measured gap, mostly an edge of absorption, by 0.7 eV on average, and was usually too wide.", "The remaining notes are on the crystal's structure and ground state.", "r²SCAN can choose the wrong magnetic order, or give one to a crystal that really has none."], "caution": "Some of these results are doubtful; see the notes after them.", "structure": {"cell": {"a": 10.411, "b": 5.834, "c": 7.261, "beta": 91.98}, "sites": [["K", "2a", 0, 0, 0], ["K", "4i", 0.331, 0, 0.6677], ["Cu", "2c", 0, 0, 0.5], ["Pd", "4i", 0.3373, 0, 0.1758], ["F", "2b", 0, 0.5, 0], ["F", "4e", 0.25, 0.25, 0], ["F", "4i", 0.1761, 0, 0.3455], ["F", "8j", 0.0708, 0.2335, 0.6599]], "relaxed_in": "r²SCAN", "starting_structure": "a calculated one from the Alexandria database"}, "values": {"refractive_index_at_long_wavelengths": 1.82, "electronic_permittivity": 3.33, "refractive_index_at_589_nm": 1.94, "refractive_index_at_589_nm_by_polarisation": {"at 31° from a": 1.9, "along b": 1.96, "at 33° from c": 1.97}, "birefringence_at_long_wavelengths": 0.066, "birefringence_at_589_nm": 0.068, "abbe_number": 7.8, "onset_of_direct_absorption_at_1_per_μm_eV": 3.11, "onset_above_band_gap_eV": 0.01, "onset_of_direct_absorption_at_10_per_μm_eV": 3.39, "direct_absorption_at_589_nm_per_μm": 0, "efficiency_of_an_ideal_solar_cell_0.5_μm_thick_by_direct_absorption_percent": 3.3}, "ground_state": {"method": "r²SCAN", "program": "dft", "energy_above_hull_meV_per_atom": 17, "magnetic_order": "antiferromagnetic"}, "notes_on_the_results": {"notes": ["Every transition is moved up by 2.17 eV, which makes the least direct gap 3.10 eV, as in HSE06. That is also its band gap.", "The transition across r²SCAN's least direct gap is weak: its Kane energy 2|p|²/m is 0.20 eV, as a mean over polarisations. The first transition at that point whose mean Kane energy is 1 eV or more lies 0.61 eV higher.", "Some polarisation reaches 1 per μm at 3.10 eV, and at 3.37 eV all of them do, a spread of 0.27 eV. The first polarisation lies at 27° from c and the last at 18° from a, 83° apart.", "Up to 10 eV, the mean ε₂, smoothed by 0.1 eV, has 5 peaks, of which the lowest in energy and the most prominent are 5.9 at 3.8 eV, 4.8 at 4.4 eV, 1.0 at 8.5 eV and 0.98 at 9.7 eV.", "Sunlight (AM1.5G) offers 1.3 mA/cm² above the band gap of 3.10 eV, of which a film 500 nm thick on a mirror, with no reflection at its front, absorbs 1.3. With only the radiative loss of a perfect absorber with that gap, a film's efficiency would be 3.3%. That is as uncertain as the absorption near the edge.", "The shift exceeds the gap that it corrects, so the strength of the absorption near the edge is uncertain. Where that absorption is strong, the index is uncertain too, even at long wavelengths. In a magnet one shift for all transitions is crude, and those within an ion's own shell, which colour many such crystals, are missing.", "The remaining notes are on the crystal's structure and ground state.", "The crystal's relaxation began in space group P-3m1 with 15 atoms in the primitive cell, and didn't keep that symmetry.", "The pattern of the opposed spins is in doubt, since the order that was lowest in rougher runs seems to lack a change of structure by which the ground state gained.", "Without a U, the gap in r²SCAN of a compound with moments on an open d shell can be several times too narrow."]}, "run_times": {"this_property": ["HSE06 single point with band energies (30 atoms, 18 k-points, bands at 6 k-points, spin-polarised): 82 s on 16 vCPUs (Intel Xeon).", "r²SCAN single point with independent-particle optics (30 atoms, 90 k-points, 45-point k-mesh for the optics, 258 bands, k·p interpolation between the k-points, spin-polarised): 2.1 min on 16 vCPUs (Intel Xeon).", "r²SCAN single point with independent-particle optics (30 atoms, 90 k-points, 1 k-point for the optics, 59 empty bands, spin-polarised): 1.7 min on 16 vCPUs (Intel Xeon).", "Together these used 83 vCPU-minutes."]}}